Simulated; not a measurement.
{"formula": "TlAsClF3", "space_group": "P-1", "property": "refractive index and optical absorption", "method": {"name": "r²SCAN by independent particles, moved to HSE06's gap, without excitons, local fields, phonons or spin–orbit coupling", "program": "dft", "known_error": "In our tests on 54 crystals with direct gaps over 1.2 eV, it missed the refractive index measured below the gap by 3% on average, while Abbe numbers were about a quarter too high, and absorption near the edge was often only half the measured."}, "notes": ["Local fields, which are strong in a molecule or a molecular ion, would lower the index most along its bonds, and can halve the birefringence. If p, d or f levels of Tl form a band edge, spin–orbit coupling mixes them, which can brighten a weak or forbidden transition, though not one that parity forbids, and can shrink the spread between polarisations.", "The onsets rest on HSE06's gap, which is too narrow in such halides, and leave out excitons, which lower a real edge and so take back part of that error. In our tests on five, that gap lay from 1.5 eV under the measured edge of absorption to 0.3 above it.", "In our tests on five halides of Tl or Pb, HSE06's gap with the coupling was 0.4 to 1.0 eV narrower than the measured one.", "Coordinates of k are in the reciprocal axes of the conventional cell.", "The remaining notes are on the crystal's structure and ground state.", "Without spin–orbit coupling, the gap in r²SCAN of a halide of Tl or Pb is typically about 10% too narrow.", "With spin–orbit coupling a gap in r²SCAN is usually too narrow, so it needn't be nearer the real one than the gap without."], "caution": "Some of these results are doubtful; see the notes after them.", "values": {"refractive_index_at_long_wavelengths": 1.8, "electronic_permittivity": 3.22, "refractive_index_at_589_nm": 1.84, "refractive_index_at_589_nm_by_polarisation": {"at 54° from a": 1.77, "at 41° from b": 1.86, "at 31° from c": 1.88}, "birefringence_at_long_wavelengths": 0.095, "birefringence_at_589_nm": 0.109, "abbe_number": 27, "onset_of_direct_absorption_at_1_per_μm_eV": 5.1, "onset_above_band_gap_eV": 0.23, "onset_of_direct_absorption_at_10_per_μm_eV": 5.35, "direct_absorption_at_589_nm_per_μm": 0, "efficiency_of_an_ideal_solar_cell_0.5_μm_thick_by_direct_absorption_percent": 0.0}, "structure": {"cell": {"a": 4.559, "b": 7.63, "c": 8.404, "alpha": 112.19, "beta": 100.62, "gamma": 102.23}, "sites": [["Tl", "2i", 0.0497, 0.3417, 0.2162], ["As", "2i", 0.3489, 0.1565, 0.7125], ["Cl", "2i", 0.4112, 0.7477, 0.5696], ["F", "2i", 0.2439, 0.7816, 0.2058], ["F", "2i", 0.3022, 0.1247, 0.9047], ["F", "2i", 0.3714, 0.4105, 0.8098]], "relaxed_in": "r²SCAN", "starting_structure": "a guess, made by putting other elements into another crystal's structure, and relaxing or resizing it with learned potentials"}, "ground_state": {"method": "r²SCAN", "program": "dft", "energy_above_hull_meV_per_atom": 0, "magnetic_order": "none"}, "notes_on_the_results": {"notes": ["Every transition is moved up by 0.64 eV, which makes the least direct gap 5.09 eV, as in HSE06. The band gap in HSE06 is 4.87 eV, and without phonons nothing is absorbed between the two.", "The transition across r²SCAN's least direct gap, at a point near k = (0.46, −0.51, 0.5), is weak: its Kane energy 2|p|²/m is 0.70 eV, as a mean over polarisations. The first transition at that point whose mean Kane energy is 1 eV or more lies 0.47 eV higher.", "Some polarisation reaches 1 per μm at 5.09 eV, and at 5.32 eV all of them do, a spread of 0.23 eV. The first polarisation lies at 38° from a and the last at 66° from c, 85° apart.", "Up to 12 eV, the mean ε₂, smoothed by 0.1 eV, has peaks of 5.9 at 6.4 eV and 4.4 at 8.3 eV.", "Spin–orbit coupling, which is left out, narrows the least direct gap by 0.12 eV, and may move the onsets by as much."]}, "run_times": {"this_property": ["HSE06 single point with band energies (12 atoms, 36 k-points, bands at 9 k-points): 26 s on 16 vCPUs (Intel Xeon).", "r²SCAN single point with independent-particle optics (12 atoms, 84 k-points, 105 bands, k·p interpolation between the k-points): 82 s on 4 vCPUs (Intel Xeon).", "r²SCAN single point with independent-particle optics (12 atoms, 84 k-points, 1 k-point for the optics, 26 empty bands): 36 s on 4 vCPUs (Intel Xeon).", "Together these used 15 vCPU-minutes."]}}